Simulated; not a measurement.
{"property": "capture of carriers at a defect's level", "host": "4H-SiC", "formula": "SiC", "space_group": "P6_3mc", "defect": "As on a site of Si next to a vacancy of Si", "symbol": "As_Si–v_Si", "level": "(0/-1)", "lies_on": "the hexagonal site of Si and the quasi-cubic site of Si", "series": ["Capture at the levels of As_Si–v_Si in 4H-SiC", "Capture at the (0/-1) level of As_Si in 4H-SiC, alone and with a neighbouring defect", "Capture at the (0/-1) level of v_Si in 4H-SiC, alone and with a neighbouring defect"], "method": "Every value is calculated by DFT, and not measured, in our plane-wave PAW DFT code. Each is under its method's name: the screened hybrid HSE06; DD-r²SCAN, which is r²SCAN with a share of 1/ε∞ = 0.151 of unscreened exact exchange; the middle-range hybrid HISS; or plain r²SCAN, whose gap is too narrow. The cell has 160 sites, on r²SCAN's lattice, with a shifted 2×2×2 k-mesh and smooth cutoffs centred on 390 eV (HSE06, DD-r²SCAN, HISS and r²SCAN). Each charge's start came from a search of many sites, shapes and spins in r²SCAN and HSE06, on an earlier build. HSE06 relaxed those starts. To find two states that a downhill path joins, one charge's structure is then given the other charge and relaxed. Each method relaxed both states at those spins, and followed each along the line through the minima, with closed shells kept unpolarised. Lower electronic states were searched for at both minima's structures, and not at the other points. The points take a looser SCF tolerance than the default, which moved a test's energy by under 0.2 meV. Where the carrier leaves its orbital on the defect, the difference of the two curves is extended as a straight line. Levels have Kumagai and Oba's correction (Phys. Rev. B 89, 195205), and count from that method's own band edges. The ions beyond the cell are added, as a second vibration that a point charge displaces, to the relaxation energies, Huang–Rhys factors, light, barriers and cross-sections. Cross-sections follow Alkauskas, Yan and Van de Walle (Phys. Rev. B 90, 075202), on each method's anharmonic curves. All take HSE06's electron–phonon coupling with the bands within 26 meV of the edge, uncorrected for the cell's charge, and a point charge's Sommerfeld factor at HSE06's harmonic mean mass. That analysis is by our own code. There is no spin–orbit coupling, dispersion term, vibrational entropy or narrowing of the gap by vibrations.", "lab_check": {"result": "This kind missed most of the marks that were set before it was compared with measurements. Only its levels passed. The figures are HSE06's, mostly for Si, Ge and GaN, and no gate oxide or silicon nitride was checked.", "levels": "Passed in HSE06 and DD-r²SCAN, and missed in the other two. 55 of 57 were found, and missed by 0.13 eV on average (10% of the gap), and by up to 0.67. DD-r²SCAN's missed by 0.13, HISS's by 0.18 and r²SCAN's by 0.28. Differences within a host missed by 0.14 eV, which is 90% of their mean size, though those over 0.2 eV had the right sign in 93% of pairs. The only three in oxides (Ga₂O₃ and ZnO) were all about 0.4 eV too shallow (34 to 71% of their depth). HSE06's gaps of GaN and AlN are 8% too narrow, and the other hybrids' 5 to 16% too wide. Oxides' gaps may be further off.", "relaxation_energies": "Missed. 20 were too large by 0.17 eV on average (53% of the measured mean), as an offset and not a factor, and the other hybrids' were larger still. In GaN about 0.07 eV of that comes from how the measured ones are defined. Changes within a host were good to 28%, and those over 0.1 eV had the right sign in 96% of pairs. Ten phonon energies were 37% too low, largely as they leave out the ions beyond the cell.", "light": "Missed. All 16 energies were too low, by 0.45 eV on average (17%; DD-r²SCAN's missed by 12% and HISS's by 11%) and by up to 1.3 in ZnO, though changes over 0.2 eV within a host all had the right sign. Ten widths in GaN were within 11% on average, but their order was unreliable.", "cross_sections": "Missed badly. 30 of 44 got a value. The 16 that release under three times their relaxation energy were off by a median factor of 10, and by up to 10⁵. The other 14 were off by a median factor of about 6,000, and by up to 10¹⁰ or more, nearly all too low, as were all 7 at attractive centres.", "barriers": "Missed. The cross-sections' own had a value for only 11, which missed by 0.02 eV on average, or as much as their size. Of the 16 classical barriers on the curves, 8 were under 0.1 eV, and the rest were 0.12 to 2.3 eV. So a high barrier or a small cross-section here doesn't show that the real capture is slow."}, "known_error": "A random sample, of 69 levels of 25 defects, was repeated in HSE06 in a cell about twice as large, at one k-point. In gaps over 2 eV the levels moved by 0.3% of the gap on average, the relaxation energies by 1.5% of their mean and the barriers by 5% of theirs. In narrower gaps those were 1.3%, 7% and 27%, the last mostly in a few cases. Cross-sections typically moved under twofold, but at worst by over 10⁵ (in Ge). By the later, fuller set of those repeats, about one in nine distances between the minima, and one in seven Huang–Rhys factors, moved by 10% or more. Searching 26 crossings in all coordinates changed their barriers by about 20% of their mean, and lowered 5 by over 0.1 eV. In a small cell, VASP's HSE06 repeated 172 sums of the two relaxation energies to 0.3% of their mean in the wider gaps, and to 0.5% in the narrower. In one more it ended in another electronic state, and was 55% higher. A barrier that rests on an extended curve is rough. Searching 61 defects again, with three times the random moves, found a lower state at 7 of their 183 stable charges (4%).", "definitions": "Q is the mass-weighted distance along the straight line from the higher charge's minimum (x = 0) to the lower's (x = 1). A charge's relaxation energy is its energy at the other's structure above its own minimum. Its phonon energy is from the cell's curvature along Q about that minimum, and its Huang–Rhys factor counts the phonons in its relaxation. A barrier on the curves is the least classical energy at which the two states meet, with the carrier at its band's edge. Tunnelling or a crossing off the line can make a real activation energy far lower, and a repulsive centre's field adds to it. Marcus's is (released − λ)²/4λ, for the mean relaxation energy λ, where the two are within twofold. A capture is inverted if it releases more than the final charge's relaxation energy. Light's energies are vertical ones, between the level and that band's edge. They're given where they lie in the gap and both charges keep the carrier on the defect, and don't show that it glows. A width is at half height, for a Gaussian. It takes one vibration along the line for all those in the cell, and so is narrower than they would give wherever soft and stiff ones both take part. A cross-section is for direct capture by many phonons alone, into one final structure, and is the coefficient over √(3kT/m), with the density-of-states mass. It leaves out capture through excited or hydrogen-like states, other vibrations, Auger capture and light, so a real one can be far larger. The carrier is taken to be in its band, though many oxides trap holes by themselves. A host's atom between the sites, with an empty site beside it, has sometimes just swung aside by about 1 Å, with its bonds whole. A small v is a vacancy.", "notes_with_values_in_HSE06_unless_they_name_another_method": ["Some of these results are doubtful; see the notes after them."], "band_gap_eV": {"HSE06": 3.14, "DD-r²SCAN": 3.5, "HISS": 3.68, "r²SCAN": 2.61}, "level_above_valence_band_eV": {"HSE06": 1.9, "DD-r²SCAN": 2.08, "HISS": 2.28, "r²SCAN": 1.52}, "distance_between_the_minima_u½Å": {"HSE06": 0.81, "DD-r²SCAN": 0.84, "HISS": 0.89, "r²SCAN": 0.73}, "longest_move_of_an_atom_Å": {"HSE06": 0.08, "DD-r²SCAN": 0.08, "HISS": 0.09, "r²SCAN": 0.06}, "part_of_each_relaxation_energy_from_ions_beyond_the_cell_eV": 0.09, "states": [{"charge": 0, "net_spin_μB": 3, "structure_in_HSE06": "One As lies on a 4-fold site of Si, with 4 C at 1.86 to 1.94 Å. A 4-fold site of Si is empty, 3.04 Å from the As.", "relaxation_energy_eV": {"HSE06": 0.32, "DD-r²SCAN": 0.35, "HISS": 0.42, "r²SCAN": 0.27}, "phonon_energy_meV": {"HSE06": 53, "DD-r²SCAN": 56, "HISS": 59, "r²SCAN": 53}, "Huang_Rhys_factor": {"HSE06": 5.0, "DD-r²SCAN": 5.5, "HISS": 6.3, "r²SCAN": 4.2}}, {"charge": -1, "net_spin_μB": 2, "structure_in_HSE06": "One As lies on a 4-fold site of Si, with 4 C at 1.83 to 1.96 Å. A 4-fold site of Si is empty, 3.01 Å from the As.", "relaxation_energy_eV": {"HSE06": 0.27, "DD-r²SCAN": 0.3, "HISS": 0.37, "r²SCAN": 0.25}, "phonon_energy_meV": {"HSE06": 52, "DD-r²SCAN": 55, "HISS": 59, "r²SCAN": 53}, "Huang_Rhys_factor": {"HSE06": 4.3, "DD-r²SCAN": 4.6, "HISS": 5.4, "r²SCAN": 3.9}}], "electron_capture": {"reaction": "As_Si–v_Si(0) + e⁻ → As_Si–v_Si(-1)", "centre": "neutral", "energy_released_eV": {"HSE06": 1.24, "DD-r²SCAN": 1.42, "HISS": 1.4, "r²SCAN": 1.08}, "barrier_rests_on_an_extended_curve_in": "DD-r²SCAN and r²SCAN", "barrier_on_the_curves_eV": {"HISS": "not found, as the level stops moving"}, "Marcus's_barrier_eV": {"HSE06": 0.76, "DD-r²SCAN": 0.92, "HISS": 0.66, "r²SCAN": 0.64}, "emitted_light_eV": {"HSE06": 0.97, "DD-r²SCAN": 1.12, "HISS": 1.04, "r²SCAN": 0.83}, "its_width_at_0_K_eV": {"HSE06": 0.31, "DD-r²SCAN": 0.3, "HISS": 0.3, "r²SCAN": 0.32}, "absorbed_light_that_frees_the_carrier_eV": {"HSE06": 1.55, "DD-r²SCAN": 1.77, "HISS": 1.82, "r²SCAN": 1.35}, "doubts_on_the_cross_section": "In HSE06 the capture releases over three times its relaxation energy, where one vibration gives far too little, and other routes usually take over.", "direct_multiphonon_cross_section_at_300_K_cm²": {"HSE06": 1.5e-21, "DD-r²SCAN": 4.3e-23, "r²SCAN": 2.6e-20}, "its_range_among_the_hybrids_in_decades": 1.5, "in_HSE06": {"coupling_eV_per_u½Å": 0.011, "coupling_taken_at": "As_Si–v_Si(-1)", "Sommerfeld_factor_at_300_K": 1.0, "coefficient_at_300_K_cm³_per_s": 3e-14, "cross_section_cm²": {"150 K": 1.5e-21, "450 K": 2.3e-21}, "its_activation_energy_near_300_K_eV": 0.01}}, "hole_capture": {"reaction": "As_Si–v_Si(-1) + h⁺ → As_Si–v_Si(0)", "centre": "attractive", "energy_released_eV": {"HSE06": 1.9, "DD-r²SCAN": 2.08, "HISS": 2.28, "r²SCAN": 1.52}, "barrier_rests_on_an_extended_curve_in": "DD-r²SCAN and HISS", "barrier_on_the_curves_eV": {"DD-r²SCAN": "over 2.5", "HISS": "over 2.5"}, "Marcus's_barrier_eV": {"HSE06": 2.2, "DD-r²SCAN": 2.37, "HISS": 2.28, "r²SCAN": 1.52}, "emitted_light_eV": {"HSE06": 1.59, "DD-r²SCAN": 1.73, "HISS": 1.86, "r²SCAN": 1.26}, "its_width_at_0_K_eV": {"HSE06": 0.36, "DD-r²SCAN": 0.38, "HISS": 0.4, "r²SCAN": 0.34}, "absorbed_light_that_frees_the_carrier_eV": {"HSE06": 2.17, "DD-r²SCAN": 2.38, "HISS": 2.64, "r²SCAN": 1.78}, "doubts_on_the_cross_section": "In HSE06 the capture releases over three times its relaxation energy, where one vibration gives far too little, and other routes usually take over. An attractive centre often captures much faster through its hydrogen-like states.", "direct_multiphonon_cross_section_at_300_K_cm²": {"HSE06": 4.7e-23, "DD-r²SCAN": 3.5e-24, "HISS": "under 1e-24", "r²SCAN": 1.1e-20}, "in_HSE06": {"coupling_eV_per_u½Å": 0.036, "coupling_taken_at": "As_Si–v_Si(0)", "Sommerfeld_factor_at_300_K": 13.0, "coefficient_at_300_K_cm³_per_s": 4.3e-16, "cross_section_cm²": {"150 K": 3.6e-23, "450 K": 1.3e-22}, "its_activation_energy_near_300_K_eV": 0.04}}, "agreement_between_methods": {"the_level_lies": {"in the gap's upper half": "HSE06, DD-r²SCAN, HISS and r²SCAN"}, "the_lower_barrier_on_the_curves_is": {"the electron's": "HSE06, DD-r²SCAN and r²SCAN"}, "the_electron's_capture_is": {"inverted": "HSE06, DD-r²SCAN, HISS and r²SCAN"}, "the_hole's_capture_is": {"inverted": "HSE06, DD-r²SCAN, HISS and r²SCAN"}, "range_of_λ_among_the_hybrids_as_percent_of_its_mean": 29}, "atoms_in_HSE06": {"orbital_that_takes_the_carrier": "By Löwdin's projections at x = 0.5 and one k-point, which can make like atoms differ, it has 31% on C1 (mostly p), 26% on C6 (mostly p), 6% on C5 (mostly p) and 5% on C7 (mostly p), and 4% on the half of the atoms that is furthest from the defect.", "bonds_and_near_distances_that_change_most_Å_from_0_to_-1": ["C5–C6 3.374 → 3.310", "C7–C6 3.381 → 3.322", "Si3–C6 1.840 → 1.796", "C1–Si2 1.844 → 1.801", "C1–As1 1.865 → 1.829", "C1–C7 3.267 → 3.300", "C1–Si1 1.844 → 1.812", "Si4–C6 1.837 → 1.810", "C6–Si5 1.834 → 1.806"], "shortest_distances_between_a_vacancy's_neighbours_Å": ["C–C 3.27 → 3.30 (3.09 in the perfect crystal)", "C–C 3.30 → 3.30 (3.08 in the perfect crystal)", "C–C 3.29 → 3.33 (3.08 in the perfect crystal)", "C–C 3.37 → 3.31 (3.08 in the perfect crystal)", "C–C 3.38 → 3.32 (3.09 in the perfect crystal)", "C–C 3.38 → 3.39 (3.09 in the perfect crystal)"], "columns": "atom | place at x = 0, in Å from the defect's middle | move to x = 1, in Å | moments at x = 0 and 1, in μB | Bader charges likewise", "nearest_atoms": ["As1 | 0.00 -0.88 -1.24 | 0.00 -0.01 0.04 | 0.03 0.01 | 1.50 1.50", "C1 | 0.00 -0.98 0.62 | -0.01 -0.03 0.00 | 0.33 0.04 | -1.99 -2.19", "C4 | 0.00 -2.70 -1.93 | 0.00 -0.01 -0.01 | 0.02 0.00 | -2.39 -2.43", "C5 | -1.69 1.85 0.55 | 0.00 0.01 0.00 | 0.53 0.53 | -2.32 -2.32", "C6 | 1.69 1.85 0.55 | -0.07 -0.01 0.04 | 0.53 0.19 | -2.32 -2.64", "C7 | 0.00 0.88 3.31 | 0.00 0.01 0.01 | 0.54 0.54 | -2.31 -2.31", "Si1 | 1.54 -1.77 1.25 | -0.03 0.00 -0.02 | 0.03 0.01 | 2.87 2.87", "Si2 | -1.54 -1.77 1.25 | 0.02 -0.02 -0.02 | 0.03 0.00 | 2.87 2.88", "Si3 | 1.53 3.55 1.25 | 0.01 -0.03 -0.02 | 0.05 0.01 | 2.87 2.87", "Si4 | 3.08 0.88 1.24 | -0.05 0.03 -0.02 | 0.05 0.02 | 2.87 2.86", "Si5 | 1.54 1.79 -1.28 | 0.00 0.01 0.06 | 0.05 0.02 | 2.88 2.87"]}, "curves_in_HSE06": {"columns": "x | Q in u½Å | the cell's energy in eV above its own minimum, of As_Si–v_Si(0) | of As_Si–v_Si(-1). Brackets mark a point that the curve leaves out, as one charge's electrons are changing their state there or before it, and a dash one that wasn't obtained.", "points": ["-3.50 | -2.83 | 2.591 | –", "-2.54 | -2.06 | 1.393 | (2.069)", "-1.65 | -1.33 | 0.594 | 1.178", "-0.79 | -0.64 | 0.137 | 0.535", "0.00 | 0.00 | 0.000 | 0.184", "0.25 | 0.20 | 0.014 | 0.108", "0.50 | 0.40 | 0.056 | 0.050", "0.75 | 0.61 | 0.127 | 0.013", "1.00 | 0.81 | 0.227 | 0.000", "1.83 | 1.48 | 0.762 | 0.155", "2.62 | 2.12 | 1.568 | 0.611", "3.42 | 2.77 | 2.683 | 1.406", "4.26 | 3.45 | 4.152 | 2.605"]}, "host_crystal": {"primitive_cell_Å": ["3.0779 0.0000 0.0000", "-1.5390 2.6655 0.0000", "0.0000 0.0000 10.0772"], "supercell_matrix": [[0, 4, 0], [2, -1, -1], [-5, -2, 0]], "nearest_image_Å": 12.3, "means_over_directions_in_r²SCAN": {"optical_permittivity": 6.64, "static_permittivity": 10.0, "mean_longitudinal_optical_phonon_meV": 121}, "masses_of_one_band_and_valley_in_HSE06": {"electron": {"density_of_states": 0.35, "harmonic_mean": 0.34}, "hole": {"density_of_states": 1.6, "harmonic_mean": 0.68}}}, "notes_on_the_results": {"notes_with_values_in_HSE06_unless_they_name_another_method": ["The search for starts, in HSE06 or r²SCAN, met a state well under its own lowest As_Si–v_Si(0), at this charge or another, in which the host had rearranged further or another defect had formed. That state wasn't taken as a start.", "In the search for starts As_Si–v_Si(0) had another spin within 0.1 eV, so its spin is undecided.", "This As_Si–v_Si(-1) lies 0.05 eV above the lowest that was found at that charge, which lies on the quasi-cubic site of Si and the quasi-cubic site of Si. The level between the two charges' lowest states, which needs a change of site, is at 1.85 eV from the valence band's edge.", "In the search for starts As_Si–v_Si(-1) had another spin within 0.1 eV, so its spin is undecided.", "In HISS the level stops moving along the line before it reaches the conduction band. An excited state, which an extended curve may follow, or other motions could still take it there, so this doesn't show that electrons are captured slowly.", "In HISS the carrier moves to other atoms on the way to the conduction band, and the curves follow it. Its first orbital might still reach the band."]}, "run_times": ["HSE06 relaxation and search for lower electronic states in our DFT code, 3 runs (159 atoms): 29 to 44 s each on one H100.", "HSE06 in our DFT code: both charges' relaxations, the points of both curves, and the searches for lower electronic states (159 atoms): 230 s on one H100.", "HSE06 relaxation of the perfect supercell, and band edges in the primitive cell, in our DFT code (160 atoms): 12 s on one H200.", "HSE06 electron–phonon couplings with the band edges in our DFT code (159 atoms): 145 s on one H100.", "DD-r²SCAN in our DFT code: both charges' relaxations, the points of both curves, and the searches for lower electronic states (159 atoms): 249 s on one H100.", "DD-r²SCAN relaxation of the perfect supercell, and band edges in the primitive cell, in our DFT code (160 atoms): 15 s on one H100.", "HISS in our DFT code: both charges' relaxations, the points of both curves, and the searches for lower electronic states (159 atoms): 258 s on one H100.", "HISS relaxation of the perfect supercell, and band edges in the primitive cell, in our DFT code (160 atoms): 33 s on one H200.", "r²SCAN in our DFT code: both charges' relaxations, the points of both curves, and the searches for lower electronic states (159 atoms): 1,364 s on 32 vCPUs (AMD EPYC 9755).", "r²SCAN relaxation of the perfect supercell, and band edges in the primitive cell, in our DFT code (160 atoms): 17 s on 32 vCPUs (AMD EPYC)."]}